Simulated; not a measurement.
{"what": "Modifying a surface, as before an etch: OH replaced by Cl, on Si(111), with one OH on each top Si atom", "coverage": "3 exchanges in the cell, which is 2.6 per nm², or 1/3 for each (1×1) cell of the unreconstructed face", "series": "The coverage changes, through 1, 3, 6 and 9 in the cell.", "method": "Plane-wave PAW DFT in our DFT code, with a smooth cutoff centred on 570 eV, a Γ-centred 3×3 mesh, a dipole correction, and Gaussian smearing of 0.02 eV, extrapolated to zero. Slabs and gases were relaxed in r²SCAN+rVV10. RPBE, rev-vdW-DF2 and HSE06 are single points on the r²SCAN+rVV10 structures and lattice, and of those only rev-vdW-DF2 has dispersion. The cell keeps the untreated lattice, so a modified layer can be strained. Energies have no zero-point, thermal or spin–orbit terms, and none is a barrier. Each slab's energy had a search for lower electronic states, spin-polarised ones included (a lighter one in HSE06). Each gas is the lowest of a few shapes, in each functional's own lowest spin, which needn't be the measured ground state.", "starting_surface": "H₁₈O₉Si₅₄, over 115.2 Å². The slab was cut from the bulk crystal, with 3 bilayers and an H-capped back. The lowest bilayer and its H are held. The best arrangements from annealing with the learned potential PET-MAD-S were at most 0.01 eV lower in DFT. The full, ordered layer is an idealised ending.", "search": "Basin hopping with short anneals, on the learned potentials PET-MAD-XS and PET-MAD-S (1.6), which have no spin, tried 5,807 structures, with the added atoms on the surface, in its bonds and beneath it. The lowest structures with other added elements were also tried here, first on a learned potential. The surface's own atoms could move, but none was added or lost beyond the exchange, which fixes only the net composition. A structure didn't count if a molecule had come off (but for a hydride that hydrogen bonds hold), if two like added atoms had bonded, if one lay among the held atoms, or if it stood over 6 Å above the starting top. Nor did one in which another OH had come apart, though that can be downhill by itself. DFT calculated 11 of them and relaxed 7, with PET-MAD-S choosing the optimiser's steps. The lowest in this cell needn't be the real surface's form, nor one that it can reach.", "known_errors": "This kind's check against measurements passed for structures, and missed for energies and levels. In r²SCAN+rVV10, 25 bond lengths of adatoms on metals, Si and Ge were off by a mean 1.3% (0.03 Å), and the commonest site was right in all 30 layers, though for I on Ni(100) the lowest structure was a rebuilt one, and not the measured overlayer. It overbound H, O, Cl and I on metals by a mean 12% of the bond to the free atom (0.41 eV in 14 cases, against a mark of 8%), and by 28% in the four with a halogen. On those 14, rev-vdW-DF2 erred by 12% and RPBE by 5%. They take the lowest calculated coverage, which can be below the measured one. In r²SCAN+rVV10, eight changes of a work function, ionisation energy or electron affinity were off by a mean 38% (0.51 eV, against a mark of 25%), and 11 of 12 measured signs were right. The largest error was 87% (2.6 eV), for O on diamond, where the search found a rebuilt layer that the real surface needn't have. No binding energy was checked on a semiconductor. Against nine measured enthalpies of reactions among main-group gases, the bare electronic energies were off by a mean 2% (0.16 eV) in r²SCAN+rVV10, 8% in RPBE, 5% in rev-vdW-DF2 and 2% in HSE06. Against four of tungsten's fluorides, which also lack spin–orbit coupling, r²SCAN+rVV10 overbound by a mean 7% (0.9 eV). Removal energies haven't been checked against measurements, and aren't etch rates. They can jump by several eV between coverages, with how well the hole heals. Of about 1,600 whose remaining atoms another calculation also reached, a fifth were over 10% lower with the rest in its lowest known form. RPBE's removal energies can be far below the others'. In one test each on Si, TiN and HfO₂, relaxing the slabs in RPBE at its own volume raised them by 1, 5 and 19% (up to 0.65 eV), which closed under a fifth of that difference. A second search, twice as hard and from another seed, ended over 0.05 eV a cell above or below the first in 3 of 78 plain overlayers, and in 33 of 76 rebuilt layers. Those 33 differed by a median 3% of the mean reaction energy (0.04 eV), and four by over 10%. On the same structures and one k-point, VASP differed from our DFT code by a mean 0.7% in both 173 reaction energies (0.01 eV) and 100 removal energies (0.03 eV).", "lowest_structure_in_r²SCAN+rVV10": "The added atoms lie on the surface, and break none of its back bonds.", "reaction_energies_eV (negative is downhill)": [{"reaction": "OH(surface) + HCl(g) → Cl(surface) + H₂O(g)", "mean_from_the_starting_surface": {"r²SCAN+rVV10": -0.19, "RPBE": -0.14, "rev-vdW-DF2": -0.2, "HSE06": -0.16}, "methods_on_its_sign": "they agree", "mean_from_1_to_3_in_the_cell": {"r²SCAN+rVV10": -0.18, "RPBE": -0.13, "rev-vdW-DF2": -0.19, "HSE06": -0.16}}, {"reaction": "OH(surface) + 1/2 Cl₂(g) → Cl(surface) + 1/2 O₂(g) + 1/2 H₂(g)", "mean_from_the_starting_surface": {"r²SCAN+rVV10": 1.34, "RPBE": 1.32, "rev-vdW-DF2": 1.37, "HSE06": 1.48}, "methods_on_its_sign": "they agree"}], "taking_off_an_atom": {"about": "The energy to take one atom of the surface into the gas, alone or with ligands from within 5 Å. PET-MAD-S ranked up to 12 unlike atoms that have enough within that reach, mostly with only their own and the nearest others, and DFT relaxed what the easiest of those left behind. That had no further search, so each value is an upper bound on its reaction's energy in this cell. A lone atom was taken from a modified site. Bonds and moves are net changes, since a like atom can drop into the hole. Only these products were tried.", "from_this_surface": [{"leaves_as": "SiCl(g)", "its_unpaired_electrons_in_r²SCAN+rVV10": 1, "energy_eV": {"r²SCAN+rVV10": 6.27, "RPBE": 4.99, "rev-vdW-DF2": 5.67, "HSE06": 6.1}, "methods_on_the_sign": "they agree", "bonds_cut": {"Si–Si": 3}, "its_ligands": "It had 1 of its 1 ligand already. For this product no atom was tried with its neighbours' ligands, which could cost less.", "atoms_tried": 1, "largest_move_of_the_rest_Å": 0.17, "doubts": ["Some of these results are doubtful; see the notes after them."], "notes_on_the_results": {"doubts": ["It has little or no gap in r²SCAN+rVV10, and the mesh was chosen for a slab with one."]}}, {"leaves_as": "SiCl₂(g)", "its_unpaired_electrons_in_r²SCAN+rVV10": 0, "energy_eV": {"RPBE": 4.26, "rev-vdW-DF2": 4.93, "HSE06": 5.2}, "methods_on_the_sign": "they agree", "bonds_cut": {"Si–Si": 3, "Si–O": 1, "Si–Cl": 2}, "net_bonds_gained_by_the_rest": {"Si–O": 2, "Si–H": 1, "O–H": -1}, "its_ligands": "It had none of its 2 ligands, and took 2 from other atoms.", "atoms_tried": 1, "largest_move_of_the_rest_Å": 2.54}], "from_the_starting_surface": [{"leaves_as": "Si(g)", "its_unpaired_electrons_in_r²SCAN+rVV10": 2, "energy_eV": {"r²SCAN+rVV10": 7.1, "RPBE": 6.37, "rev-vdW-DF2": 6.67, "HSE06": 7.08}, "methods_on_the_sign": "they agree", "bonds_cut": {"Si–Si": 3, "Si–O": 1}, "net_bonds_gained_by_the_rest": {"Si–O": 1}, "atoms_tried": 2, "largest_move_of_the_rest_Å": 2.21}]}, "the_modified_layer": {"about": "All in r²SCAN+rVV10, as means over each group. For the surface's own atoms, two numbers are the values before and after the modification. Bonds are judged by distance. A back bond joins two of the starting surface's atoms, other than H and terminal groups, and counts as broken once it's 25% longer or another atom has gone into it. ICOHP (more negative for a stronger covalent bond, and not a bond energy) and the bond order ICOBI come from our DFT code's own, still provisional projection, and compare only between bonds of the same elements. Bader's charges are left out where their basins are in doubt. Löwdin's depend on the projection, and show only trends.", "added_atoms": [{"atoms": "3 Cl, bonded to 1 Si", "height_over_those_Å": 2.09, "Bader_charge_e": -0.77, "Löwdin_charge_e": -0.25, "Cl–Si": {"length_Å": 2.094, "ICOHP_eV": -6.66, "ICOBI": 0.85}}], "lowest_and_highest_added_atom_over_the_starting_top_Å": [-0.1, -0.1], "mean_distance_to_the_nearest_like_added_atom_Å": {"Cl": 6.66}, "the_surface's_atoms": [{"atoms": "3 Si, bonded to 1 Cl of the added atoms", "rise_Å": -0.05, "Bader_charge_e": [0.88, 0.53], "change_of_Löwdin_charge_e": -0.25, "back_bonds_an_atom": {"before": 3.0, "kept": 3.0}, "kept_back_bonds": {"to": "Si", "length_Å": [2.351, 2.344], "ICOHP_eV": [-5.62], "ICOBI": [0.891, 0.907]}}], "broken_back_bonds_in_the_cell": 0}, "levels_eV": {"about": "The edges are the highest filled and lowest empty levels on the mesh, from the vacuum over the top face. The whole slab's are often states of its untreated back, so the upper half's take only levels with a third or more of their weight above about the starting slab's middle, and can jump by 1 eV or more as a level crosses that share. They are a thin slab's, which may be surface states, and aren't the bulk's ionisation energy or electron affinity.", "edges": {"r²SCAN+rVV10": {"before": {"whole_slab": [-4.36, -3.26], "upper_half": [-4.36, -3.26]}, "after": {"whole_slab": [-5.07, -3.93], "upper_half": [-5.07, -3.93]}}, "HSE06": {"before": {"whole_slab": [-4.7, -3.17], "upper_half": [-4.7, -3.17]}, "after": {"whole_slab": [-5.41, -3.84], "upper_half": [-5.41, -3.84]}}}, "rise_of_the_vacuum_level_over_the_held_atoms'_potential": {"r²SCAN+rVV10": 0.67, "RPBE": 0.65, "rev-vdW-DF2": 0.64, "HSE06": 0.67}}, "other_structures": {"others_that_r²SCAN+rVV10_relaxed_to_within_0.01_to_0.2_eV_a_cell": 5, "some_with_other_sites_or_bonds (which needn't be the next lowest)": [{"r²SCAN+rVV10_energy_above_this_one_eV_a_cell": 0.44, "added_atoms": "3 Cl bonded to 1 Si. Broken bonds of the surface's own: 9. New ones: 9."}]}, "structure": {"about": "Relaxed in r²SCAN+rVV10, in Cartesian Å, and without its 45 deepest atoms.", "cell": [[11.531, 0.0, 0.0], [-5.766, 9.986, 0.0], [0.0, 0.0, 30.0]], "added": ["Cl 3.84 4.39 12.58", "Cl -1.92 7.72 12.58", "Cl 9.61 1.06 12.58"], "others": ["H 0.33 5.10 12.69", "H 1.59 8.44 12.69", "H 7.34 5.10 12.69", "H 6.11 8.43 12.69", "H 1.58 1.78 12.69", "H 6.11 1.78 12.69", "O 5.88 0.97 12.22", "O 1.81 7.63 12.22", "O 5.88 7.63 12.22", "O 1.80 0.97 12.22", "O 0.11 4.29 12.22", "O 7.57 4.30 12.22", "Si 1.90 7.75 10.56", "Si 5.79 1.09 10.56", "Si 0.02 4.42 10.56", "Si 5.79 7.75 10.56", "Si 1.90 1.09 10.56", "Si 7.67 4.42 10.56", "Si 3.84 4.43 10.49", "Si -1.92 7.75 10.49", "Si 9.61 1.10 10.49", "Si 3.84 2.19 9.79", "Si -1.92 5.52 9.79", "Si 3.84 8.85 9.79", "Si 1.92 5.55 9.76", "Si 0.00 8.87 9.76", "Si -3.85 8.87 9.75", "Si 5.77 5.55 9.75", "Si 7.68 2.22 9.75", "Si 0.00 2.22 9.75"]}, "run_times": ["r²SCAN+rVV10 relaxation of the starting surface in our DFT code, with other functionals' single points (81 atoms): 417 s on 16 vCPUs (AMD EPYC).", "r²SCAN+rVV10 relaxations of a gas in our DFT code, with other functionals' single points, 8 runs (1 to 3 atoms): 29 to 800 s each on 8 vCPUs (AMD EPYC).", "r²SCAN+rVV10 relaxations with the treatment undone, in our DFT code (81 atoms): 620 s on 16 vCPUs (Intel Xeon).", "r²SCAN+rVV10 relaxations of the surfaces that products leave behind, in our DFT code, with other functionals' single points, 2 runs (75 to 80 atoms): 2,016 to 4,617 s each on 16 vCPUs (AMD EPYC, Intel Xeon).", "HSE06 single points in our DFT code, from r²SCAN+rVV10's states, 2 runs (76 to 80 atoms): 52 to 75 s each on one H100.", "basin hopping on the learned potentials PET-MAD-XS and PET-MAD-S (1.6), 2 runs (78 atoms): 904 to 1,014 s each on 16 vCPUs (AMD EPYC, Intel Xeon).", "r²SCAN+rVV10 relaxations of a coverage's candidates in our DFT code, with other functionals' single points (78 atoms): 1,248 s on 16 vCPUs (AMD EPYC).", "relaxations with a learned potential, and not DFT (78 atoms): 1 s on one shared H100."]}